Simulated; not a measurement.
{"formula": "Cu3Au", "space_group": "Pm-3m", "property": "relaxed structure and ground state", "method": {"name": "r²SCAN", "program": "dft", "spin_orbit_shift_from": {"band gap": "r²SCAN+SOC", "formation energy": "r²SCAN+SOC"}, "in_general": "The crystal is relaxed with density functional theory in a plane-wave PAW code, using r²SCAN, a meta-GGA functional, with spin. DFT starts from a learned potential's guess (PET-MAD or PET-OMat) where that lies near the starting structure, and from the starting structure too where the guess goes far. A few collinear magnetic orders are tried wherever a moment survives, and the relaxation keeps the starting symmetry unless such an order lowers it. All this is at 0 K, for perfectly ordered crystals, without zero-point energy, spin–orbit coupling, a Hubbard U or long-range dispersion forces."}, "values": {"volume_Å3_per_atom": 13.02, "density_g_per_cm3": 12.36, "formation_energy_eV_per_atom": -0.041, "cohesive_energy_eV_per_atom": 3.82, "band_gap_eV": 0.0, "formation_energy_with_spin_orbit_eV_per_atom": -0.054, "band_gap_with_spin_orbit_eV": 0.0, "magnetic_order": "none"}, "structure": {"cell": {"a": 3.734}, "sites": [["Cu", "3c", 0, 0.5, 0.5], ["Au", "1a", 0, 0, 0]], "relaxed_in": "r²SCAN", "starting_structure": "a measured one from the Crystallography Open Database", "before_relaxation": {"space_group": "Pm-3m", "cell": {"a": 3.74}, "sites": [["Cu", "3c", 0, 0.5, 0.5], ["Au", "1a", 0, 0, 0]]}}, "measured": ["Measured at an unlisted temperature: a = 3.740 Å (Crystal Structures, page 89, 1973; COD 9013496). The relaxed volume is 0.5% smaller."], "notes_on_the_results": {"notes": ["Relaxed Cu₃Au: space group Pm-3m, 4 atoms in the primitive cell, 13.02 Å³ per atom, 12.36 g/cm³", "Neighbours: Cu has 8 Cu at 2.64 Å and 4 Au at 2.64 Å [cuboctahedron]. Au has 12 Cu at 2.64 Å [cuboctahedron]. The shortest Au–Au distance is 3.73 Å.", "Formation energy: −0.041 eV per atom, from fcc Cu (space group Fm-3m) and fcc Au (space group Fm-3m).", "Magnetism: no moments. No lower state came from starting with parallel spins.", "Band gap (r²SCAN): none, so it is a metal. The density of states at the Fermi level, averaged over about 0.1 eV, is 0.26 per eV per atom.", "In r²SCAN it is a metal with spin–orbit coupling and without it. The coupling hardly changes the density of states at the Fermi level.", "In r²SCAN the coupling lowers the formation energy by 0.013 eV per atom, to −0.054."]}, "run_times": {"this_calculation": ["r²SCAN single point, 4 runs (4 atoms): from 3 s (686 k-points, light settings) to 8 s (686 k-points, spin-polarised, light settings) on 4 vCPUs, summing to 21 s.", "r²SCAN relaxation, 2 runs (4 atoms): 6 s (686 k-points, 4 steps) and 14 s (4,394 k-points, 3 steps) on 4 vCPUs (AMD EPYC).", "r²SCAN single point with band energies (4 atoms, 864 k-points, bands at 146 k-points): 8 s on 4 vCPUs (Intel Xeon).", "r²SCAN single point with density of states (4 atoms, 2,916 k-points): 6 s on 4 vCPUs (AMD EPYC).", "r²SCAN+SOC single point with density of states (4 atoms, 2,916 k-points): 14 s on 16 vCPUs (AMD EPYC).", "Together these used 7.4 vCPU-minutes."]}}